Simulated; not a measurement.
{"formula": "Fe3TiO6", "space_group": "P1", "property": "spontaneous polarisation and its reversal", "method": {"name": "r²SCAN+U (U = 2.5 eV on Fe and 1.4 eV on Ti), with a search for a non-polar structure from which the Berry phase could be followed, at 0 K", "program": "The DFT code, with our own scripts for that search", "known_error": "The error of these figures isn't known, since our tests against measurement counted no such run."}, "notes": ["Of five far references that were found, DFT was given only the two that a learned potential, PET-OMat, chose after relaxing each itself. No value here is the potential's.", "References were sought only in the crystal's primitive cell. An antipolar order that needs a larger cell wasn't tried, and could lie far lower, even below the crystal.", "The search can miss a real ferroelectric, as in our tests it did NaNO₂, which reverses by turning its groups.", "The remaining notes are on the crystal's structure and ground state.", "In our tests on oxides, the gap in r²SCAN with a U missed measured ones by 0.5 eV on average, and was about as often too wide as too narrow.", "r²SCAN+U can choose the wrong magnetic order, or give one to a crystal that really has none.", "With a U, an order of the d orbitals can distort a crystal far more than it really does."], "caution": "Some of these results are doubtful; see the notes after them.", "values": {"spontaneous_polarisation_μC_per_cm2": null, "switching_barrier_upper_bound_meV_per_atom": null, "polar_well_depth_upper_bound_meV_per_atom": null, "ideal_switching_field_upper_bound_MV_per_cm": null}, "structure": {"cell": {"a": 5.073, "b": 5.089, "c": 5.433, "alpha": 116.62, "beta": 90.93, "gamma": 119.75}, "sites": [["Fe", "1a", 0, 0, 0], ["Fe", "1a", 0.2185, 0.433, 0.6345], ["Fe", "1a", 0.7194, 0.4384, 0.1285], ["Ti", "1a", 0.5087, 0.0146, 0.5096], ["O", "1a", 0.1246, 0.5553, 0.3323], ["O", "1a", 0.3282, 0.2333, 0.8158], ["O", "1a", 0.4211, 0.215, 0.3218], ["O", "1a", 0.5992, 0.9127, 0.8181], ["O", "1a", 0.7941, 0.9155, 0.3329], ["O", "1a", 0.9122, 0.4987, 0.8107]], "relaxed_in": "r²SCAN+U (U = 2.5 eV on Fe and 1.4 eV on Ti)", "starting_structure": "a calculated one from the Materials Project"}, "ground_state": {"method": "r²SCAN+U", "program": "dft", "energy_above_hull_meV_per_atom": 20, "magnetic_order": "ferrimagnetic"}, "notes_on_the_results": {"notes": ["Those differ slightly, which adds to the error of any difference between the runs, and can by itself fail a check.", "This run failed a check, so its figures are only in these notes, as calculated, and aren't given as values. The non-polar structure that was found is so distant that, without a firm path to it, it says little of the polar well.", "No polarisation or barrier is given. The reference is a non-polar structure halfway to the reversed crystal, but a point on the way to it couldn't be calculated. Each atom is taken straight to a nearby place of its kind in the reversed copy, so routes on which a group turns far, and most on which layers slide, aren't tried.", "Relaxed with its symmetry held, the reference has space group C2/m, and came out 376 meV per atom above the crystal.", "With its own axes and origin, it has a = 7.681 Å, b = 5.853 Å, c = 5.316 Å and beta = 116.22°, with Fe at 2a (0, 0, 0), Fe at 2b (0, 0.5, 0), Fe at 2c (0, 0, 0.5), Ti at 2d (0, 0.5, 0.5), O at 4i (0.2569, 0, 0.5192) and O at 8j (0.0705, 0.2618, 0.7976).", "Another reference, in space group C2/m, lies 396 meV per atom above the crystal. It gives no polarisation, since a point on the way to it couldn't be calculated.", "The reference lies so high that it says little of how firmly the crystal is polar, and no depth is given for the polar well.", "The search found only far references, which take a large shear, or a shift of over 1.2 Å for some atom or 0.56 Å as a root mean square. A real crystal may well not switch by so long a route.", "With a U this crystal's electrons have several states, which weren't searched again in the reference. That could therefore lie lower, so its energy, the well's depth and the field aren't given as values. Where a reference slides back into the crystal, it is relaxed again from a symmetric filling of the orbitals, which can leave it tens of meV per atom too high.", "The remaining notes are on the crystal's structure and ground state.", "The crystal's relaxation began in space group R3 with 10 atoms in the primitive cell, and didn't keep that symmetry."]}, "run_times": {"this_property": ["The learned potential PET-OMat, screening of polarisation-switching paths (10 atoms, 5 paths): 18 s on 4 vCPUs (Intel Xeon).", "r²SCAN+U relaxation, 4 runs (10 atoms, spin-polarised): from 30 s (192 k-points, 4 steps) to 72 s (210 k-points, 13 steps) on 16 vCPUs (AMD EPYC), summing to 3.0 min.", "r²SCAN+U relaxation (10 atoms, 175 k-points, spin-polarised, 11 steps): 4.3 min on 16 vCPUs (AMD EPYC).", "r²SCAN+U single point (10 atoms, 384 k-points, spin-polarised): 3.8 min on 16 vCPUs (AMD EPYC).", "r²SCAN+U single point with band energies, 3 runs (10 atoms, 384 k-points, spin-polarised): from 2.2 min (bands at 30 k-points) to 4.1 min (bands at 583 k-points) on 16 vCPUs (AMD EPYC), summing to 9.9 min.", "r²SCAN+U single point with Berry-phase polarisation, with its SCF unconverged, 4 runs (10 atoms, 7×7×7 k-mesh, spin-polarised): 2.4 to 8.0 min each on 16 vCPUs (AMD EPYC), summing to 19 min.", "r²SCAN+U single point with band energies, 3 runs (10 atoms, 7×7×7 k-mesh, spin-polarised): from 28 s (bands at 45 k-points) to 37 s (bands at 588 k-points) on 16 vCPUs (AMD EPYC), summing to 94 s.", "r²SCAN+U single point with Berry-phase polarisation, 6 runs (10 atoms, 7×7×7 k-mesh, spin-polarised): 78 s to 3.8 min each on 16 vCPUs (AMD EPYC), summing to 16 min.", "Together these used 15 vCPU-hours."]}}